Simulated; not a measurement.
{"formula": "Rb6HgF12", "space_group": "R-3", "property": "magnetic ordering temperature, exchange couplings and magnons", "method": {"name": "r²SCAN linear response, with a classical Monte Carlo", "program": "The DFT code and UppASD 6.0.2", "known_error": "Our tests had too few crystals with such spins to give its error, but a weak ferromagnet's temperature can be over ten times too high."}, "notes": ["These values belong to the calculated collinear order, which may well not be the real one, and another order would have others.", "The spins are turned slightly, with all the electrons free to relax, and the energy is mapped on E = −Σ J e·e over pairs of unit vectors, so a positive J favours parallel spins.", "The response is on a k-mesh of 250 points, with 202 empty bands and a smearing of 0.1 eV.", "The Curie–Weiss temperature is much rougher than an ordering temperature, and can have the wrong sign where couplings compete.", "An element's sites are numbered as they come in the structure.", "The values leave out spin–orbit coupling.", "The remaining notes are on the crystal's structure and ground state.", "Without a U, r²SCAN can turn an insulating oxide or halide with moments into a metal.", "r²SCAN can give a metal moments that are too large, or that the real one lacks, and can choose the wrong order."], "caution": "Some of these results are doubtful; see the notes after them.", "structure": {"cell": {"a": 11.642, "c": 10.789}, "sites": [["Rb", "18f", 0.0588, 0.486, 0.3218], ["Hg", "3a", 0, 0, 0], ["F", "18f", 0.0368, 0.176, 0.8933], ["F", "18f", 0.0642, 0.4915, 0.0533]], "relaxed_in": "r²SCAN", "starting_structure": "a calculated one from the Alexandria database"}, "values": {"curie_temperature_K": null}, "ground_state": {"method": "r²SCAN", "program": "dft", "energy_above_hull_meV_per_atom": 64, "magnetic_order": "ferromagnetic", "kind_of_order_is_decided_in_this_method": false}, "notes_on_the_results": {"notes": ["None of the figures below is given as a value, since its spins lie on molecules or small clusters, whose atoms turn together, and the model takes each atom for a spin of its own.", "An oxide or a halide without a gap is often a false metal, whose couplings can be far from the real crystal's.", "In this calculation it is a metal. Its spins are Hg 0.99 and F2 0.50 μB, with what they induce around them. The moment on F1 (0.12 μB) counts as induced, and not as a spin.", "The chief couplings in meV, each with the first atom's number of such neighbours and how their spins lie: F2–F2 +352.6 (1 at 1.97 Å, parallel), +0.28 (2 at 3.68 Å, parallel), −0.19 (2 at 4.54 Å, parallel); Hg–F2 +0.19 (6 at 5.04 Å, opposed).", "All of one atom's couplings add up to: Hg −0.27, F2 +353 meV. In such a sum each counts as positive where it favours this order. The model fades them out between 7 and 14 Å, and each sum is of the faded ones, though the chief couplings are given whole. In the model, parallel spins lie 0.34 meV per spin below this order, with the structure held.", "This order isn't quite stable in the model, but cooling it in UppASD finds nothing that is lower by a thousandth of its energy.", "In a classical Monte Carlo (UppASD) it is disordered even at a twenty-fifth of the 1360 K of mean field, so no ordering temperature or magnons are given. Its couplings of over a twentieth of the strongest join the spins only into small groups. The Curie–Weiss temperature is +825 K. In a ferrimagnet the Curie–Weiss temperature describes only the susceptibility far above the transition, and says little about the transition itself.", "The remaining notes are on the crystal's structure and ground state.", "The magnetic order is undecided, since the lowest states are too close to rank with confidence.", "Its largest moments lie on anions, and r²SCAN could have missed a gap that needs a distortion, or an order of the orbitals or charges.", "The ground state's Fermi level lies less than 0.1 eV above a gap of about 0.6 eV, with 1 electron between them for every 19 atoms, and less than 0.1 eV below a gap of about 0.3 eV, with 1 hole between them for every 19 atoms."]}, "run_times": {"this_property": ["r²SCAN single point with exchange couplings (19 atoms, 250 k-points, spin-polarised): 54 min on 16 vCPUs (Intel Xeon).", "UppASD, classical Heisenberg Monte Carlo temperature scan with the model's ground state (7 spins and 649 couplings per cell, supercells of some thousands of spins): 13 s on 16 vCPUs (AMD EPYC).", "Together these used 14 vCPU-hours."]}}